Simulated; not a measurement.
{"formula": "TaMnCo", "space_group": "Imma", "property": "magnetocrystalline anisotropy and orbital moments", "method": {"name": "r²SCAN with spin–orbit coupling, in the projected form, by second variation, summed by tetrahedra, without the spins' canting", "program": "dft", "known_error": "On 20 ferromagnetic metals in our tests, given their measured structures and orders, it had the measured easy direction for 16 and the anisotropy constant within a factor of two for 10, but another order can reverse its sign. r²SCAN has no unique form for spins that can tilt. On 60 random magnets with small cells, in the DFT code but with smearing, older PAW data and coarser k-meshes, the spin–orbit part in its multicollinear form, which we trust less, differed from the projected form's by a median of 21%, and had the other sign for 6."}, "notes": ["The anisotropy field is 2K/M, the magnetic hardness is √(K/μ₀M²), and the bound on the energy product is for a coercivity as large as that field.", "With so heavy an element, second variation can be a third off a self-consistent result.", "The anisotropy is for 0 K, and includes the dipolar energy. We haven't tested the orbital moments against measurements.", "The remaining notes are on the crystal's structure and ground state.", "r²SCAN puts the magnetic metals Cr, Fe and Co too low in energy beside many of their compounds, so one that has been made can seem unstable, most of all where that element is among its competing phases.", "r²SCAN can give a metal moments that are too large, or that the real one lacks, and can choose the wrong order."], "values": {"anisotropy_constant_MJ_per_m3": 5.89, "anisotropy_energy_meV_per_magnetic_atom": 0.74, "easy_axis": "b", "hard_axis": "a", "direction_is_clear_of_the_k_point_error": true, "anisotropy_field_T": 16, "magnetic_hardness_parameter": 2.94, "bound_on_the_energy_product_kJ_per_m3": 170, "spin_magnetisation_T": 0.92, "orbital_moments_μB": {"spins along b": {"Ta": -0.038, "Mn": 0.005, "Co": 0.108}, "spins along c": {"Ta": -0.038, "Mn": 0.004, "Co": 0.1}}}, "structure": {"cell": {"a": 4.947, "b": 4.843, "c": 6.721}, "sites": [["Ta", "4e", 0, 0.25, 0.6296], ["Mn", "4c", 0.25, 0.25, 0.25], ["Co", "4a", 0, 0, 0]], "relaxed_in": "r²SCAN", "starting_structure": "a calculated one from the Alexandria database"}, "ground_state": {"method": "r²SCAN", "program": "dft", "energy_above_hull_meV_per_atom": 96, "magnetic_order": "ferromagnetic"}, "notes_on_the_results": {"notes": ["Spin–orbit coupling is added to the collinear state by second variation. In r²SCAN the spin moments within atomic spheres are Ta −0.45, Mn 2.57, Co 1.34 μB. The magnetic atoms are taken to be those of Mn and Co.", "The easiest direction is b. Spins along c cost 0.74 meV per magnetic atom more, and along a, the hardest, 0.77. The barrier between the first two is K = 5.89 MJ/m³, to within about 0.13 from the k-points and how they are summed.", "In meV per magnetic atom, the energy along c less that along b is made of +0.72 from spin–orbit coupling in second variation with smearing, +0.03 from removing the smearing and −0.01 from the dipolar fields between the atoms (without a sample's shape). Half the change in each element's spin–orbit energy is Ta +0.52, Mn +0.09, Co +0.04. That splits what two elements cause together equally between them, and would add up to the first part if second order were exact.", "Orbital moments are means over a site's atoms, projected on orthogonalised (Löwdin) atomic orbitals, in second variation, and positive where parallel to the atom's spin.", "The dipolar part is summed over the spin density of the run without spin–orbit coupling. It leaves out each atom's field on itself, taking an atom to be all the points that lie nearest to it.", "In its projected form, r²SCAN sees the spin density only along the direction that is being tested, so a tilt of the spins away from that direction has no exchange field. Symmetry lets the spins cant when they lie along some of these directions. The projected form leaves out the energy of that canting, which can exceed the whole anisotropy, and reverse its sign.", "The finest k-mesh has 4,096 points. The directions' energies are summed on it by tetrahedra, which have no smearing but converge more slowly with the k-mesh. The density, the spin and orbital moments and the elements' shares have a Gaussian smearing of 0.1 eV. The PAW data and the cutoff, of 561 eV, are the defaults of the DFT code."]}, "run_times": {"this_property": ["r²SCAN single point (6 atoms, 8×8×8 k-mesh, spin-polarised): 29 s on 4 vCPUs (Intel Xeon).", "NumPy and SciPy, dipolar sum over the spin density: 3 s on 4 vCPUs (Intel Xeon).", "r²SCAN single point with force-theorem magnetic anisotropy, continued from the converged state (6 atoms, 8×8×8 k-mesh, 16×16×16 k-mesh for the non-self-consistent bands, spin-polarised): 4.0 min on 4 vCPUs (Intel Xeon).", "Together these used 18 vCPU-minutes."]}}